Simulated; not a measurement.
{"formula": "Na3Li(SO4)2·6H2O", "space_group": "R3c", "property": "relaxed structure and ground state", "method": {"name": "LDA", "program": "dft", "in_general": "The crystal is relaxed with density functional theory in a plane-wave PAW code, using LDA, the local density approximation, with spin. DFT starts from a learned potential's guess (PET-MAD or PET-OMat) where that lies near the starting structure, and from the starting structure too where the guess goes far. A few collinear magnetic orders are tried wherever a moment survives, and the relaxation keeps the starting symmetry unless such an order lowers it. All this is at 0 K, for perfectly ordered crystals, without zero-point energy, spin–orbit coupling, a Hubbard U or long-range dispersion forces.", "caveats": ["Its PAW files were made for PBE, and in tests two programs' LDA formation energies typically differed by 0.01 eV per atom, and by 0.02 in oxides."]}, "values": {"volume_Å3_per_atom": 8.84, "density_g_per_cm3": 2.21, "formation_energy_eV_per_atom": -1.654, "band_gap_eV": 5.54, "least_direct_gap_eV": 5.54, "magnetic_order": "none"}, "structure": {"cell": {"a": 8.187, "c": 29.252}, "sites": [["Na", "18b", 0.0281, 0.258, 0], ["Li", "6a", 0, 0, 0.2628], ["H", "18b", 0.0048, 0.3207, 0.8745], ["H", "18b", 0.0337, 0.4374, 0.4594], ["H", "18b", 0.1026, 0.3384, 0.4234], ["H", "18b", 0.1492, 0.4532, 0.2412], ["S", "6a", 0, 0, 0.1494], ["S", "6a", 0, 0, 0.3982], ["O", "6a", 0, 0, 0.1989], ["O", "6a", 0, 0, 0.4486], ["O", "18b", 0.0673, 0.1942, 0.3808], ["O", "18b", 0.1186, 0.4253, 0.2082], ["O", "18b", 0.1448, 0.426, 0.4503], ["O", "18b", 0.186, 0.4804, 0.2979]], "relaxed_in": "LDA", "starting_structure": "a calculated one from the Open Quantum Materials Database", "before_relaxation": {"space_group": "R3c", "cell": {"a": 8.251, "c": 29.656}, "sites": [["Na", "18b", 0.03, 0.2608, 0], ["Li", "6a", 0, 0, 0.2619], ["H", "18b", 0.0055, 0.3261, 0.8746], ["H", "18b", 0.0327, 0.4371, 0.4593], ["H", "18b", 0.0995, 0.3383, 0.4242], ["H", "18b", 0.1503, 0.4543, 0.2407], ["S", "6a", 0, 0, 0.1489], ["S", "6a", 0, 0, 0.3978], ["O", "6a", 0, 0, 0.198], ["O", "6a", 0, 0, 0.4479], ["O", "18b", 0.0655, 0.1936, 0.3806], ["O", "18b", 0.121, 0.4247, 0.2082], ["O", "18b", 0.1422, 0.4257, 0.4503], ["O", "18b", 0.1828, 0.4827, 0.2978]]}}, "notes_on_the_results": {"notes": ["Relaxed Na₃Li(SO₄)₂·6H₂O: space group R3c, 64 atoms in the primitive cell, 8.84 Å³ per atom, 2.21 g/cm³", "Neighbours: Na has 6 O at 2.29 to 2.51 Å [NaO₆ octahedron, angles 79 to 105°]. Li has 4 O (1 at 1.87 and 3 at 1.90 Å) [LiO₄ tetrahedron]. H1 has 1 O at 0.99 Å, and faces 1 O at 1.77 Å (O–H···O 164°). H2, H3 and H4 have 1 O at 1.00 Å, and face 1 O at 1.64 to 1.69 Å (O–H···O 168 to 175°). S1 and S2 have 4 O at 1.45 to 1.49 Å. O1 has 1 S at 1.45 Å and 1 Li at 1.87 Å. O2 has 1 S at 1.47 Å and 3 Na at 2.51 Å. O3 and O6 have 1 S at 1.49 Å and 1 Na at 2.31 to 2.44 Å. O4 has 2 H at 0.99 and 1.00 Å (104° apart) and 2 Na at 2.29 Å (Na–O–Na 99°). O5 has 2 H at 1.00 Å (106° apart), 1 Li at 1.90 Å and 1 Na at 2.33 Å. The shortest Na–Na distance is 3.48 Å and Na–Li 3.65 Å.", "Formation energy: −1.654 eV per atom, from bcc Na (space group Im-3m), bcc Li (space group Im-3m), H₂ molecules, orthorhombic S₈ (space group Fddd) and O₂ molecules.", "Magnetism: no moments survive from a start with parallel spins.", "Band gap (LDA): 5.54 eV, direct, at Γ. The valence bands are as high at the zone-boundary point k = (0, 0.5, 1), to within 0.01 eV. Here k is in the reciprocal axes of the conventional cell."]}, "run_times": {"this_calculation": ["The learned potential PET-MAD, first guess at the structure, which DFT may not use (64 atoms): 16 s on 4 vCPUs (Intel Xeon).", "LDA single point, 2 runs (64 atoms): 9 s (25 k-points, spin-polarised) and 23 s (108 k-points) on 16 vCPUs.", "LDA relaxation (64 atoms, 25 k-points, 7 steps): 8 s on 16 vCPUs (AMD EPYC).", "LDA single point with band energies, 2 runs (64 atoms, 25 k-points): 33 s (bands at 27 k-points) and 35 s (bands at 18 k-points) on 16 vCPUs (Intel Xeon).", "Together these used 30 vCPU-minutes."]}}